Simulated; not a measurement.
{"material": "amorphous As₃₆Ga₁₉Se₄₅", "nominal_atomic_percent": {"As": 36.0, "Ga": 19.0, "Se": 45.0}, "how_its_cells_were_made": "A learned potential (a NEP) cooled 6 melts of about 100 atoms (starting temperature 1200 K) at 0.7 K/ps, under 0.3 GPa, and another, PET-MAD, annealed them. VASP, in r²SCAN+rVV10 without spin, then relaxed each glass's atoms and volume at 0 K. The melts were cooled under a load, which was chosen to bring six trial glasses near their measured densities. So fast a quench leaves more disorder than a real glass has, and the composition may really crystallise or unmix.", "cell": "Number 2 of 6. One cell's values scatter about the glass's.", "atoms_in_the_cell": {"As": 37, "Ga": 19, "Se": 46}, "structure": {"method": "A learned potential's quench, last relaxed in r²SCAN+rVV10 by our DFT code.", "cubic_cell_side_angstrom": 14.097, "positions_angstrom": {"As": [[4.29, 0.72, 2.2], [6.17, 14.0, 3.62], [11.12, 8.44, 7.58], [2.63, 7.64, 0.87], [2.9, 11.67, 8.2], [2.29, 13.09, 10.12], [1.54, 9.3, 11.08], [11.14, 5.62, 1.41], [4.22, 3.45, 10.49], [8.06, 13.95, 9.2], [9.88, 9.52, 1.34], [10.82, 11.99, 10.61], [1.84, 9.46, 8.63], [8.37, 13.22, 6.85], [8.7, 10.83, 7.43], [4.05, 8.26, 8.82], [3.84, 8.23, 11.28], [1.96, 9.98, 1.71], [12.06, 4.38, 11.96], [2.98, 1.49, 4.17], [5.14, 11.21, 9.17], [1.58, 9.07, 4.1], [5.9, 13.09, 6.55], [9.21, 5.73, 4.44], [0.92, 13.89, 1.51], [10.22, 7.34, 2.88], [7.56, 10.33, 1.41], [8.89, 10.59, 9.91], [1.67, 6.71, 6.84], [12.34, 10.06, 10.3], [3.63, 5.93, 8.11], [8.14, 1.41, 2.44], [10.37, 8.56, 9.96], [2.55, 11.39, 11.95], [4.86, 10.51, 11.56], [1.28, 2.14, 2.46], [5.58, 13.61, 9.03]], "Ga": [[6.39, 7.4, 2.07], [14.08, 3.63, 6.04], [12.68, 9.76, 3.01], [7.18, 5.7, 7.52], [7.46, 2.2, 8.86], [0.96, 4.09, 0.8], [4.73, 9.58, 3.54], [12.98, 6.99, 0.46], [13.25, 1.26, 9.25], [9.78, 13.49, 13.44], [13.21, 1.43, 12.92], [7.96, 4.86, 0.38], [6.27, 4.78, 10.95], [7.23, 1.65, 12.52], [10.68, 3.5, 8.04], [4.37, 3.59, 13.9], [12.34, 6.34, 8.12], [13.97, 0.39, 5.43], [11.31, 0.23, 3.29]], "Se": [[13.27, 6.44, 12.2], [4.12, 11.03, 1.81], [12.65, 13.74, 1.38], [13.22, 9.34, 0.69], [9.31, 13.46, 1.86], [4.88, 3.07, 2.05], [6.49, 9.88, 7.6], [5.83, 1.21, 5.57], [10.6, 10.91, 3.06], [11.04, 1.21, 8.38], [2.35, 4.45, 13.06], [9.78, 6.12, 13.6], [1.9, 13.5, 4.63], [6.95, 6.67, 9.7], [10.7, 11.33, 12.95], [8.65, 2.57, 0.23], [0.48, 5.93, 8.78], [3.41, 9.83, 5.45], [12.83, 3.3, 0.35], [12.75, 10.21, 7.94], [9.9, 2.17, 3.8], [10.88, 5.21, 9.73], [0.83, 6.31, 1.92], [7.32, 5.28, 2.77], [4.08, 7.19, 2.8], [11.93, 13.29, 5.36], [5.14, 5.75, 6.28], [8.4, 3.57, 7.1], [7.16, 9.25, 3.59], [8.51, 7.23, 6.1], [5.91, 5.44, 13.33], [12.09, 7.74, 4.23], [0.01, 10.79, 4.61], [6.74, 8.52, 0.03], [10.99, 1.02, 12.18], [4.8, 1.78, 12.29], [13.98, 13.07, 9.88], [1.17, 0.3, 13.29], [7.52, 13.44, 12.62], [8.18, 3.25, 10.95], [1.73, 4.93, 5.21], [13.48, 2.37, 3.9], [5.09, 2.54, 8.49], [0.69, 1.73, 7.36], [11.93, 4.67, 6.26], [13.9, 2.9, 10.95]]}}, "density": {"method": "The volume that VASP's r²SCAN+rVV10 gave after the learned potential's quench.", "known_error": "It was about 4% under the measured density in 32 chalcogenide glasses and films.", "g_per_cm3": 4.58}, "thermal_conductivity": {"method": "Calculated by the harmonic theory of Allen and Feldman, in r²SCAN+rVV10 without spin, by our plane-wave PAW DFT code. That relaxed the cell's atoms again at its volume, to 0.003 eV/Å, and found its force constants by perturbation theory, at 420 eV and Γ. They were interpolated to 4×4×4 wavevectors. The long-ranged forces of the Born charges are left out in this cell, where the filled and empty levels at that k-point, which may be a defect's, lie within 0.5 eV, and the levels there are smeared by 0.05 eV. A mode's diffusivity sums its couplings to the others by the heat flux, and we gave that sum's delta function a Gaussian's standard deviation of 0.44 meV, which is four spacings of the lower half of the modes. The modes have Bose–Einstein statistics, and the structure is frozen at every temperature. Anharmonicity, the long free paths of sound waves, any electrons' heat and a film's interfaces are left out.", "known_error": "It usually reads low, and it failed its check on changes. For about 35 chalcogenide glasses and films at room temperature, it gave a median of about 0.75 of the measured value, and 0.6 to 1.15 for eight in ten. Most bulk selenides read about 0.7, as did Ge₂Sb₂Te₅, the best-measured film, while one laboratory's films and two Te-rich glasses mostly read high. It followed the changes among bulk Ge–Ga–Se glasses, but among like tellurides it did worse than assuming none. Other temperatures are unchecked, and many such glasses soften or crystallise below 600 K.", "at_300_k_w_per_m_k": 0.165, "along_x_y_and_z_at_300_k_w_per_m_k": [0.21, 0.141, 0.144], "by_temperature_w_per_m_k": {"100 K": 0.147, "150 K": 0.157, "200 K": 0.161, "250 K": 0.164, "300 K": 0.165, "400 K": 0.166, "500 K": 0.167, "600 K": 0.167}}, "run_times": ["r²SCAN+rVV10 relaxation, perturbation theory and Allen–Feldman sums in our DFT code (102 atoms): 3,328 s on 16 vCPUs (AMD EPYC)."]}